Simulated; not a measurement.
{"material": "amorphous SiO₂/largely crystalline HfO₂ with an oxide layer of 75% Ge and 25% Ti", "family": "dipole layers between amorphous silica and largely crystalline hafnia", "design": {"dopant": "Ge", "codopant": "Ti", "share": 25}, "added_cations_1e14_per_cm2": {"Ge": 5.44, "Ti": 1.81}, "method": "Learned potentials made this structure. NEP89 quenched the two films, and PET-MAD relaxed them, and then, with every mass set to 25 u, melted the middle of the stack at 5000 K, held it at 3200 K for 4.5 ps, cooled it to 1400 K in 9 ps and then to 100 K, and relaxed it. r²SCAN at 500 eV (PAW, Γ point, dipole correction) then relaxed it for up to 12 steps, towards 0.12 eV/Å. Atoms tagged 0 stayed where the potentials put them, and those tagged 2 moved as one body. The undoped stacks' and crystalline oxides' values were calculated beforehand in the DFT code, with the same PAW files. A threshold shift is the vacuum step of a blank, which is the same stack with a layer of HfO₂, less this stack's.", "check_against_measurements": "This method missed its check: for six elements, differences between mean shifts were 0.32 V off, where 0.25 was allowed and predicting no change gives 0.44. That supports a large change's direction, and not its size. The other quantities are unchecked. No measured shift was compared for Ge. Measured with Ti alone, in other stacks: about +0.25 V for 1 nm of its oxide (Maeng et al., Applied Physics Letters 96, 082905, 2010).", "limits": "There is no silicon channel, gate metal or fixed charge, and the layer was put at the interface by hand. The potentials have no explicit long-range electrostatics. PET-MAD's energies favour large dipoles more than r²SCAN's do, so it probably exaggerates differences between layers. The slab's free faces can set its gap. The melt's height is fixed by an assumed volume for each oxide, which the added thickness mostly repeats.", "note": "This is one small glass. Its step scatters from glass to glass by 0.6 to 1.2 V, depending on the layer, so only the mean of many is a prediction. A state's shares are as the DFT code divides it among the atoms, and another division would give other shares.", "zero_of_the_shifts": "The blank only adds HfO₂ to HfO₂, which should shift nothing, yet its vacuum step lies 0.26 ± 0.05 V from that of the stack with no layer, for an unknown cause. So the zero of these shifts is unsure by about that much, and those from the blank were mostly more negative than the measured ones. This layer's mean shift is negative from the blank and positive from the stack with no layer, so the calculation doesn't show which way it moves a threshold.", "threshold_shift_of_all_cells_V": {"mean": -0.03, "standard_error": 0.064, "cells": 124, "mean_from_the_stack_with_no_layer": 0.237}, "r2SCAN": {"vacuum_step_hafnia_less_silica_eV": -0.624, "slab_gap_eV": 2.848, "highest_filled_state_shares": {"O": 0.96, "Si": 0.0, "Hf": 0.04, "Ge": 0.0, "Ti": 0.0}, "lowest_empty_state_shares": {"O": 0.22, "Si": 0.02, "Hf": 0.01, "Ge": 0.03, "Ti": 0.73}, "threshold_shift_V": -0.375, "largest_force_left_eV_per_angstrom": 0.08, "dopants": {"Ge": {"effective_coordination_number": 4.07, "oxygen_bond_angstrom": 1.762, "share_of_its_oxygens_on_Si": 0.32, "share_of_its_oxygens_on_Hf": 0.42}, "Ti": {"effective_coordination_number": 3.97, "oxygen_bond_angstrom": 1.838, "share_of_its_oxygens_on_Si": 0.67, "share_of_its_oxygens_on_Hf": 0.33}}, "Si_O_Si_bridges": 41, "oxygens_on_one_Si": 14, "O_O_bonds": 0}, "structure_from_the_learned_potentials": {"cell_angstrom": [10.5, 10.5, 29.0], "elements": "O O Si Si Si Si O Si O O O Si O O O O O O O O Si Si Si Si O O O O O O O Si O O O O O O Si O Si O O O Si Si Si Si O O Si Si Si O O O Si O O O O O O Si Si Si O O O O O O Hf O O O Hf O Hf O O Hf Hf O Hf O O O O Hf O Hf Hf O O O O O O O O O O O O O O O O Hf O O Hf Hf O Hf O O O O Hf Hf Hf O Hf Hf Hf Hf O O O O O O Hf O O O O Hf Hf O O Hf Ge O O O Ge O Ge Ge O O O O Ge O Ti O O O O Ti O Ge O O", "tags": "010000111110011101010010010000100010011011011011111011111011000100110000112111222221222122211122112221212111111212222112121212211211222112112121111111111111111111111111", "positions_angstrom": [[1.488, 1.186, 6.852], [4.459, 1.486, 9.968], [5.208, 3.607, 6.196], [2.001, 6.512, 8.416], [0.108, 1.765, 7.546], [2.524, 10.424, 6.626], [1.618, 2.969, 11.028], [6.028, 2.033, 10.21], [5.752, 5.19, 13.017], [9.18, 3.825, 13.977], [5.819, 2.85, 11.647], [10.142, 4.735, 7.846], [2.964, 9.984, 8.144], [9.199, 9.49, 10.555], [4.396, 9.408, 9.959], [9.147, 3.319, 16.525], [0.076, 7.246, 5.052], [9.967, 9.291, 13.08], [6.92, 10.474, 6.064], [1.017, 2.851, 16.06], [5.449, 0.636, 6.398], [6.545, 5.991, 6.337], [9.646, 5.28, 13.412], [3.738, 6.014, 6.06], [5.057, 3.62, 7.812], [6.638, 3.324, 9.397], [7.717, 6.801, 5.581], [5.443, 2.107, 5.719], [2.614, 6.814, 5.228], [1.752, 9.341, 5.694], [2.409, 7.038, 9.857], [5.653, 4.68, 8.875], [9.348, 0.839, 7.037], [1.266, 7.563, 7.42], [6.692, 8.682, 10.663], [9.539, 5.99, 7.025], [3.376, 6.123, 7.646], [4.025, 7.951, 11.817], [9.054, 4.408, 10.776], [9.103, 8.836, 6.167], [5.188, 8.985, 11.279], [0.3, 1.701, 9.126], [10.342, 3.314, 7.066], [9.409, 2.849, 11.028], [10.096, 9.864, 14.595], [9.23, 7.217, 5.981], [6.056, 4.472, 11.583], [7.971, 4.406, 16.842], [1.82, 6.718, 12.418], [9.227, 4.658, 9.195], [0.29, 2.075, 10.692], [4.172, 0.146, 9.023], [2.447, 7.704, 11.33], [5.138, 5.149, 10.343], [10.01, 5.249, 11.83], [1.365, 8.93, 11.222], [10.458, 9.674, 11.583], [7.96, 9.428, 8.261], [0.341, 0.732, 11.548], [7.095, 0.761, 10.156], [6.523, 4.466, 5.77], [3.907, 4.44, 5.633], [3.986, 0.092, 5.878], [7.724, 9.737, 9.889], [1.427, 7.761, 5.804], [8.323, 10.082, 6.835], [2.296, 4.893, 16.277], [0.486, 5.605, 14.387], [5.176, 6.732, 5.87], [1.083, 5.178, 8.456], [6.45, 5.825, 7.988], [5.37, 0.556, 8.017], [4.271, 7.841, 16.272], [4.693, 9.339, 18.061], [7.528, 4.142, 22.126], [5.872, 10.018, 20.34], [5.99, 0.409, 18.459], [9.224, 3.877, 20.371], [7.528, 7.923, 23.505], [0.533, 6.676, 21.923], [4.028, 4.148, 22.135], [5.778, 5.259, 22.409], [4.026, 7.926, 23.51], [0.841, 2.414, 13.548], [5.778, 0.014, 22.417], [0.528, 4.147, 22.135], [9.278, 1.377, 23.897], [9.091, 10.022, 20.398], [2.277, 1.382, 23.905], [4.028, 2.678, 23.529], [5.778, 1.379, 23.895], [2.492, 5.743, 18.395], [7.493, 8.394, 20.09], [0.846, 6.657, 17.328], [2.278, 9.074, 23.941], [2.278, 3.826, 23.948], [0.23, 9.625, 18.036], [3.23, 6.97, 14.79], [9.274, 3.822, 23.947], [0.531, 9.401, 22.125], [4.02, 1.429, 21.942], [0.15, 1.621, 18.913], [2.276, 6.632, 23.888], [7.759, 1.661, 18.893], [7.526, 1.424, 21.94], [5.673, 4.47, 20.407], [8.818, 5.8, 16.569], [2.657, 7.344, 19.485], [7.284, 4.326, 18.249], [0.239, 4.802, 16.523], [6.046, 1.788, 14.048], [4.016, 6.677, 21.924], [9.139, 0.308, 18.688], [0.53, 7.924, 23.51], [5.78, 9.07, 23.937], [2.278, 0.02, 22.422], [7.528, 9.397, 22.118], [2.327, 4.682, 20.311], [1.154, 10.406, 14.745], [4.026, 9.401, 22.125], [1.79, 0.4, 18.714], [0.528, 2.677, 23.529], [3.996, 3.219, 20.115], [9.279, 6.627, 23.877], [0.629, 3.298, 20.054], [9.278, 5.258, 22.409], [2.278, 5.264, 22.414], [4.159, 8.499, 19.924], [5.431, 2.04, 19.544], [5.781, 3.824, 23.947], [4.038, 2.977, 15.38], [2.599, 10.005, 20.208], [5.776, 6.63, 23.875], [0.53, 1.429, 21.942], [7.528, 2.675, 23.525], [2.342, 2.068, 19.813], [7.563, 9.56, 18.225], [9.277, 9.067, 23.935], [8.86, 7.421, 19.063], [7.295, 3.325, 19.948], [9.279, 0.014, 22.418], [2.58, 8.983, 16.668], [7.526, 6.671, 21.921], [9.824, 7.855, 17.42], [5.735, 2.621, 15.55], [2.725, 1.194, 16.991], [2.906, 4.372, 13.289], [3.366, 1.547, 12.729], [2.581, 10.393, 15.707], [8.397, 6.27, 13.758], [2.788, 3.171, 16.598], [2.261, 2.885, 12.659], [0.706, 4.376, 18.397], [4.095, 10.29, 14.813], [3.528, 3.738, 18.141], [9.588, 8.765, 15.64], [4.731, 0.785, 13.468], [6.739, 4.205, 15.649], [10.093, 2.421, 14.804], [5.446, 10.131, 12.394], [5.833, 7.442, 19.879], [9.288, 0.789, 14.801], [4.158, 6.456, 17.511], [6.744, 5.862, 14.403], [6.051, 1.529, 16.8], [2.255, 5.897, 13.887], [7.598, 4.854, 11.29], [6.008, 7.2, 15.229]]}, "structure_after_r2SCAN": {"cell_angstrom": [10.5, 10.5, 29.0], "elements": "O O Si Si Si Si O Si O O O Si O O O O O O O O Si Si Si Si O O O O O O O Si O O O O O O Si O Si O O O Si Si Si Si O O Si Si Si O O O Si O O O O O O Si Si Si O O O O O O Hf O O O Hf O Hf O O Hf Hf O Hf O O O O Hf O Hf Hf O O O O O O O O O O O O O O O O Hf O O Hf Hf O Hf O O O O Hf Hf Hf O Hf Hf Hf Hf O O O O O O Hf O O O O Hf Hf O O Hf Ge O O O Ge O Ge Ge O O O O Ge O Ti O O O O Ti O Ge O O", "tags": "010000111110011101010010010000100010011011011011111011111011000100110000112111222221222122211122112221212111111212222112121212211211222112112121111111111111111111111111", "positions_angstrom": [[1.488, 1.186, 6.852], [4.462, 1.478, 9.968], [5.208, 3.607, 6.196], [2.001, 6.512, 8.416], [0.108, 1.765, 7.546], [2.524, 10.424, 6.626], [1.582, 2.831, 11.104], [6.038, 2.0, 10.213], [5.7, 5.07, 13.044], [9.183, 3.549, 13.97], [5.858, 2.792, 11.662], [10.142, 4.735, 7.846], [2.964, 9.984, 8.144], [9.145, 9.347, 10.564], [4.354, 9.408, 9.971], [9.141, 2.993, 16.514], [0.076, 7.246, 5.052], [9.876, 9.122, 13.089], [6.92, 10.474, 6.064], [1.009, 2.561, 16.035], [5.449, 0.636, 6.398], [6.545, 5.991, 6.337], [9.594, 5.044, 13.497], [3.738, 6.014, 6.06], [5.057, 3.62, 7.812], [6.634, 3.296, 9.389], [7.717, 6.801, 5.581], [5.443, 2.107, 5.719], [2.614, 6.814, 5.228], [1.752, 9.341, 5.694], [2.388, 7.005, 9.868], [5.653, 4.68, 8.875], [9.348, 0.839, 7.037], [1.266, 7.563, 7.42], [6.637, 8.611, 10.602], [9.539, 5.99, 7.025], [3.376, 6.123, 7.646], [3.995, 7.879, 11.803], [9.043, 4.358, 10.791], [9.103, 8.836, 6.167], [5.151, 8.911, 11.256], [0.303, 1.675, 9.122], [10.342, 3.314, 7.066], [9.374, 2.786, 11.004], [10.09, 9.542, 14.649], [9.23, 7.217, 5.981], [6.05, 4.414, 11.591], [7.963, 4.052, 16.892], [1.839, 6.561, 12.435], [9.247, 4.655, 9.216], [0.247, 1.98, 10.706], [4.172, 0.146, 9.023], [2.414, 7.605, 11.368], [5.135, 5.108, 10.352], [9.973, 5.137, 11.915], [1.311, 8.81, 11.298], [10.387, 9.543, 11.611], [7.96, 9.428, 8.261], [0.231, 0.606, 11.509], [7.083, 0.707, 10.168], [6.523, 4.466, 5.77], [3.907, 4.44, 5.633], [3.986, 0.092, 5.878], [7.695, 9.677, 9.889], [1.427, 7.761, 5.804], [8.323, 10.082, 6.835], [2.289, 4.554, 16.408], [0.436, 5.389, 14.456], [5.176, 6.732, 5.87], [1.083, 5.178, 8.456], [6.45, 5.825, 7.988], [5.37, 0.556, 8.017], [4.218, 7.529, 16.43], [4.763, 8.864, 18.114], [7.577, 3.47, 22.211], [5.941, 9.472, 20.387], [6.078, -0.08, 18.52], [9.275, 3.324, 20.432], [7.578, 7.251, 23.59], [0.582, 6.005, 22.008], [4.078, 3.476, 22.22], [5.828, 4.587, 22.494], [4.076, 7.254, 23.596], [0.847, 2.075, 13.582], [5.828, -0.657, 22.502], [0.578, 3.475, 22.22], [9.327, 0.705, 23.983], [9.115, 9.468, 20.486], [2.327, 0.71, 23.99], [4.077, 2.006, 23.614], [5.828, 0.707, 23.98], [2.453, 5.3, 18.538], [7.535, 7.851, 20.162], [0.82, 6.273, 17.466], [2.328, 8.402, 24.027], [2.328, 3.155, 24.033], [0.239, 9.101, 18.144], [3.061, 6.788, 14.932], [9.324, 3.151, 24.032], [0.58, 8.729, 22.21], [4.07, 0.757, 22.027], [0.231, 1.095, 18.938], [2.326, 5.96, 23.974], [7.81, 1.16, 18.935], [7.576, 0.753, 22.025], [5.722, 3.936, 20.475], [8.794, 5.46, 16.662], [2.673, 6.832, 19.69], [7.323, 3.857, 18.31], [0.248, 4.452, 16.608], [6.058, 1.544, 14.119], [4.066, 6.005, 22.01], [9.21, -0.197, 18.808], [0.58, 7.252, 23.595], [5.83, 8.398, 24.022], [2.328, -0.652, 22.508], [7.578, 8.725, 22.204], [2.352, 4.128, 20.394], [1.188, 9.982, 14.716], [4.076, 8.73, 22.21], [1.879, -0.17, 18.709], [0.577, 2.006, 23.615], [4.035, 2.706, 20.146], [9.329, 5.955, 23.962], [0.687, 2.757, 20.082], [9.328, 4.586, 22.494], [2.327, 4.592, 22.499], [4.217, 7.965, 20.005], [5.475, 1.512, 19.612], [5.831, 3.152, 24.033], [4.055, 2.689, 15.442], [2.661, 9.473, 20.238], [5.826, 5.958, 23.961], [0.579, 0.757, 22.028], [7.578, 2.003, 23.611], [2.42, 1.536, 19.824], [7.661, 9.045, 18.255], [9.326, 8.396, 24.02], [8.906, 6.884, 19.162], [7.341, 2.821, 19.993], [9.329, -0.658, 22.503], [2.583, 8.868, 16.884], [7.576, 5.999, 22.006], [9.746, 7.418, 17.479], [5.732, 2.282, 15.67], [2.678, 0.939, 17.005], [2.828, 4.188, 13.392], [3.401, 1.41, 12.727], [2.563, 10.148, 15.728], [8.322, 5.986, 13.902], [2.787, 2.829, 16.66], [2.229, 2.693, 12.731], [0.703, 3.915, 18.47], [4.056, 10.069, 14.817], [3.562, 3.351, 18.211], [9.633, 8.403, 15.67], [4.711, 0.603, 13.514], [6.712, 3.896, 15.73], [10.074, 2.13, 14.829], [5.452, 10.0, 12.406], [5.875, 6.899, 19.957], [9.33, 0.471, 14.945], [4.08, 6.127, 17.622], [6.659, 5.583, 14.508], [6.005, 1.122, 16.878], [2.17, 5.734, 13.926], [7.583, 4.822, 11.287], [5.925, 6.898, 15.385]]}, "run_times": ["melt and quench of 2 cells with the learned potential PET-MAD, 64 runs (168 atoms): 2,478 to 6,967 s each on 4 vCPUs (AMD EPYC, Intel Xeon).", "r²SCAN relaxation, 127 runs (168 atoms): 91 to 1,007 s each on 16 vCPUs (AMD EPYC, Intel Xeon).", "HSE06 single point, 4 runs (168 atoms): 656 to 1,028 s each on 16 vCPUs (AMD EPYC, Intel Xeon)."]}